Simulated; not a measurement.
{"formula": "C10H11ClCuN4O", "space_group": "P-1", "property": "magnetic ground state among collinear orders", "method": {"name": "r²SCAN+rVV10", "program": "dft", "known_error": "On insulators without a U in our tests, it told rightly whether a magnet has a net moment or is an antiferromagnet in 124 of 135, missed measured ordered moments by 0.4 μB on average, and gave an order to 9 of 22 that really have none. Its competing phases and elements may have used any of our builds. Put on one zero, their energies agreed within 0.13 meV per atom in nine of ten, but about one magnetic run in fifty ended in another state."}, "notes": ["The moments are spins alone, and a site's is that within a sphere whose radius is about 0.4 of its atom's shortest bond.", "A label such as N1 counts that element's sites, in the structure's order.", "r²SCAN binds monovalent Cu in halides too weakly against divalent Cu and the metal, by 0.3 to 0.5 eV for each Cu atom in our tests against measurement. So it makes the real CuCl, CuBr and CuI unstable, and halides with less Cu too stable.", "Without a U, the gap in r²SCAN+rVV10 of a compound with moments on an open d shell can be several times too narrow."], "caution": "Some of these results are doubtful; see the notes after them.", "structure": {"cell": {"a": 8.15, "b": 8.847, "c": 9.267, "alpha": 65.45, "beta": 78.68, "gamma": 66.03}, "sites": [["Cu", "2i", 0.1957, 0.044, 0.3488], ["C", "2i", 0.0154, 0.2192, 0.8435], ["C", "2i", 0.014, 0.869, 0.2367], ["C", "2i", 0.1206, 0.7163, 0.0573], ["C", "2i", 0.1274, 0.6193, 0.7355], ["C", "2i", 0.2803, 0.7442, 0.04], ["C", "2i", 0.2964, 0.8384, 0.1211], ["C", "2i", 0.3127, 0.5638, 0.7114], ["C", "2i", 0.3163, 0.3788, 0.4446], ["C", "2i", 0.3405, 0.7153, 0.5968], ["C", "2i", 0.4984, 0.7484, 0.5098], ["O", "2i", 0.4039, 0.0527, 0.6982], ["N", "2i", 0.0505, 0.7926, 0.6422], ["N", "2i", 0.1666, 0.8984, 0.219], ["N", "2i", 0.1804, 0.8519, 0.5583], ["N", "2i", 0.4569, 0.9001, 0.3918], ["H", "2i", 0.0452, 0.5476, 0.8154], ["H", "2i", 0.0883, 0.08, 0.6833], ["H", "2i", 0.1027, 0.646, -0.0064], ["H", "2i", 0.1436, 0.2341, 0.8298], ["H", "2i", 0.2207, 0.3573, 0.5439], ["H", "2i", 0.2772, 0.3615, 0.3474], ["H", "2i", 0.3108, 0.5158, 0.4013], ["H", "2i", 0.3906, 0.6945, 0.9647], ["H", "2i", 0.4108, 0.4333, 0.7681], ["H", "2i", 0.4166, 0.8686, 0.1071], ["H", "2i", 0.4703, 0.9382, 0.7808], ["Cl", "2i", 0.2827, 0.2473, 0.1229]], "relaxed_in": "r²SCAN+rVV10", "starting_structure": "a measured one from the Crystallography Open Database"}, "values": {"magnetic_order": "antiferromagnetic", "kind_of_order_is_decided_in_this_method": true, "net_moment_μB_per_formula_unit": 0.0, "site_moments_μB": {"Cu": [0.63, -0.63], "N1": [0.05, -0.05], "N3": [0.06, -0.06], "N4": [0.05, -0.05], "Cl": [0.07, -0.07]}, "list_of_orders": [{"order": "spins opposed in all of the Cu–Cu pairs at 3.93 Å, all at 5.78 Å, none at 7.45 Å and none at 7.80 Å", "energy_meV_per_magnetic_atom": -16.0}, {"order": "spins opposed in all of the Cu–Cu pairs at 3.93 Å, none at 5.78 Å, none at 7.45 Å and none at 7.80 Å", "energy_meV_per_magnetic_atom": -16.0}, {"order": "spins opposed in all of the Cu–Cu pairs at 3.93 Å, none at 5.78 Å, all at 7.45 Å and none at 7.80 Å", "energy_meV_per_magnetic_atom": -16.0}, {"order": "spins opposed in all of the Cu–Cu pairs at 3.93 Å, all at 5.78 Å, none at 7.45 Å and all at 7.80 Å", "energy_meV_per_magnetic_atom": -15.9}, {"order": "the ground state's order (spins opposed in all of the Cu–Cu pairs at 3.93 Å, all at 5.78 Å, all at 7.45 Å and all at 7.80 Å)", "energy_meV_per_magnetic_atom": -15.9}, {"order": "parallel spins", "energy_meV_per_magnetic_atom": 0}]}, "ground_state": {"method": "r²SCAN+rVV10", "program": "dft", "energy_above_hull_meV_per_atom": 287}, "notes_on_the_results": {"notes": ["By their coarse meshes of k-points, the list's energies can be several meV off.", "Its volume ends 5% smaller than in the measured structure from which it began. The calculation leaves out thermal and zero-point expansion.", "Spins are opposed in all of the Cu–Cu pairs at 3.92 Å. The spins form alternating (110) layers, 3.2 to 3.4 Å apart.", "This is the lowest state found from 17 collinear starts. The list's distances and energies, per Cu, are from rougher runs with fewer k-points, on the structure relaxed from parallel spins. With the two compared states relaxed and with the full k-points, this state lies 16.8 meV per Cu below parallel spins. The order that is lowest in the list has no final run to set against this one, so the pattern of the opposed spins is in doubt. The list leaves out further states, from −15.9 up."]}}